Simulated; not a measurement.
{"material": "amorphous Y₀.₇Al₀.₃O₁.₂₉N₀.₁₄ on 4H-SiC", "family": "amorphous insulators on GaN and silicon carbide", "design": {"channel": "4H-SiC", "host": "Y", "guest": "Al", "share": 0.3, "nitrogen": 0.1}, "what": "one cell of amorphous Y₀.₇Al₀.₃O₁.₂₉N₀.₁₄", "formula": "Al13Y31N6O57", "method": "Quenched from the melt with the learned potential PET-MAD, which also gave the vibrations, and relaxed with its cell in r²SCAN (our DFT code). The gap with vibrations is from one snapshot, so its difference from the gap at rest is noisy. A gap is at Γ. It passes over one filled level for every 20 anions, and up to as many empty ones that are spread over fewer than ten atoms. The optical permittivity is from r²SCAN in VASP.", "check_against_measurements": {"summary": "Barriers for holes were compared with 18 photoemission values from three groups, mostly of simple oxides on GaN. A change of insulator within one group's values was 0.63 eV off, against 1.03 eV for predicting no change, but among the metal oxides alone it was hardly better than predicting no change. Barriers for electrons failed the same check (1.6 eV off, no better than no change), and oxynitrides, the interface's own dipole and the other properties are unchecked.", "properties": {"barrier for holes": {"bar": "missed, with an error in a change of 0.63 eV, where 0.5 was allowed and predicting no change gives 1.03", "least_change_taken_as_resolved": "0.65 eV"}}, "failed": {"barrier for electrons": "an error in a change of 1.63 eV, against a bar of 0.50 and 1.60 for predicting no change"}}, "known_limit": "Against 12 measured cases on GaN and SiC, ten of this method's conduction edges were within about 0.8 eV, as often high as low. MgO's was about 3 eV too low, and that of an oxide of Al and Ti 1.5 eV too high. So a change in the barrier for electrons between insulators was no better than predicting none.", "caveats": ["By our own rule, a cell is partly crystallised if its cations' strongest Bragg peak is over half a perfect crystal's. Glassy ones have 0.15 to 0.4 of it, and some lie between.", "The hybrid's gaps of these glasses can miss those of real films by about 2 eV either way. Silica's is 9.9 eV against a measured 8.9 (Afanas'ev and Stesmans, 2000), and MgO's barriers on GaN are 2.3 eV for holes and 0.1 for electrons, against a measured 1.2 and 2.8 (Supardan and colleagues, 2019)."], "quench_ps": 13.8, "partly_crystallised": false, "density_g_cm3": 4.554, "optical_permittivity_zz": 3.74, "gap_ev": {"r2scan": 3.579, "hse06": 4.403, "dielectric_dependent_pbe0": 5.272, "dielectric_dependent_pbe0_with_vibrations": 5.233}, "cations": {"Al": {"anions_around": 4.077, "median_bond_angstrom": 1.793}, "Y": {"anions_around": 6.645, "median_bond_angstrom": 2.323}}, "largest_force_left_ev_angstrom": 0.044, "structure_from_learned_potential": {"lattice_angstrom": [[11.505, 0.0, 0.0], [0.0, 11.505, 0.0], [0.0, 0.0, 11.505]], "sites_fractional": [["Al", 0.7242, 0.8362, 0.6081], ["O", 0.5858, 0.3854, 0.8201], ["O", 0.9574, 0.4586, 0.7975], ["Al", 0.921, 0.8993, 0.7805], ["Y", 0.2878, 0.0294, 0.4183], ["O", 0.8854, 0.0925, 0.4232], ["O", 0.5467, 0.0442, 0.773], ["Y", 0.001, 0.2317, 0.419], ["O", 0.6492, 0.7223, 0.6717], ["O", 0.4152, 0.8289, 0.9443], ["O", 0.3488, 0.5542, 0.1011], ["O", 0.6357, 0.2237, 0.3205], ["O", 0.8399, 0.7776, 0.5262], ["O", 0.1269, 0.1039, 0.4946], ["Y", 0.922, 0.141, 0.0175], ["Al", 0.7156, 0.938, 0.1164], ["Y", 0.7472, 0.6315, 0.1271], ["O", 0.7273, 0.4767, 0.0121], ["Al", 0.6234, 0.562, 0.3553], ["Y", 0.7137, 0.0518, 0.3672], ["O", 0.8977, 0.3151, 0.0886], ["Al", 0.9444, 0.4884, 0.4015], ["Y", 0.2402, 0.8398, 0.6426], ["Y", 0.5839, 0.8124, 0.8348], ["O", 0.7733, 0.4013, 0.6623], ["O", 0.5373, 0.6256, 0.8542], ["O", 0.1416, 0.1204, 0.9823], ["Y", 0.457, 0.1904, 0.2144], ["N", 0.323, 0.2886, 0.0808], ["O", 0.2634, 0.5472, 0.4391], ["O", 0.475, 0.5596, 0.3174], ["O", 0.6679, 0.7091, 0.3543], ["Y", 0.2229, 0.7272, 0.3722], ["Al", 0.8209, 0.7368, 0.3757], ["O", 0.3147, 0.0403, 0.2122], ["Y", 0.8356, 0.1193, 0.6855], ["O", 0.1353, 0.6773, 0.2122], ["N", 0.0012, 0.5003, 0.5508], ["O", 0.1803, 0.6514, 0.7292], ["Y", 0.4132, 0.4296, 0.4539], ["Al", 0.446, 0.6352, 0.1895], ["O", 0.3506, 0.4615, 0.886], ["Al", 0.2827, 0.4243, 0.0155], ["Y", 0.6176, 0.1271, 0.9335], ["Y", 0.9801, 0.6829, 0.6124], ["Y", 0.594, 0.5412, 0.6842], ["O", 0.8787, 0.8691, 0.3214], ["Y", 0.787, 0.3769, 0.8627], ["N", 0.1059, 0.7809, 0.5186], ["O", 0.6053, 0.9376, 0.2289], ["Y", 0.5198, 0.0869, 0.5852], ["Y", 0.1976, 0.3166, 0.2271], ["Al", 0.1596, 0.0201, 0.2], ["O", 0.4096, 0.0737, 0.9987], ["Y", 0.0011, 0.9401, 0.4611], ["O", 0.4074, 0.506, 0.6448], ["O", 0.6223, 0.9431, 0.9935], ["O", 0.9733, 0.2525, 0.6316], ["O", 0.1021, 0.9272, 0.0899], ["O", 0.6054, 0.4939, 0.4898], ["O", 0.6907, 0.4824, 0.2471], ["O", 0.7796, 0.0789, 0.1317], ["O", 0.1858, 0.938, 0.8161], ["O", 0.3056, 0.1855, 0.8247], ["N", 0.7969, 0.1845, 0.8704], ["O", 0.408, 0.8114, 0.7286], ["O", 0.478, 0.0454, 0.3995], ["O", 0.3194, 0.0377, 0.6241], ["O", 0.2362, 0.3233, 0.6336], ["Y", 0.4438, 0.9116, 0.1035], ["O", 0.0978, 0.1563, 0.2434], ["Y", 0.9754, 0.4782, 0.1514], ["Y", 0.9827, 0.7914, 0.1728], ["Y", 0.1972, 0.5056, 0.6047], ["O", 0.3943, 0.7714, 0.2354], ["O", 0.9374, 0.6346, 0.0493], ["Y", 0.5389, 0.478, 0.9821], ["Y", 0.342, 0.667, 0.8481], ["O", 0.9588, 0.9752, 0.9079], ["O", 0.0516, 0.4046, 0.3159], ["O", 0.7717, 0.916, 0.734], ["O", 0.8504, 0.3608, 0.4048], ["O", 0.1405, 0.924, 0.321], ["O", 0.4974, 0.2801, 0.575], ["O", 0.3489, 0.2869, 0.3363], ["Al", 0.1083, 0.9733, 0.9422], ["Y", 0.4018, 0.3342, 0.7391], ["O", 0.7005, 0.1429, 0.5582], ["O", 0.5807, 0.2651, 0.0714], ["Y", 0.3716, 0.9892, 0.823], ["N", 0.139, 0.4675, 0.0613], ["Y", 0.7273, 0.3136, 0.1775], ["O", 0.7993, 0.8143, 0.1057], ["Y", 0.0381, 0.6126, 0.8884], ["Al", 0.2015, 0.613, 0.0958], ["Y", 0.1603, 0.1545, 0.6749], ["Al", 0.2888, 0.1743, 0.9792], ["N", 0.8964, 0.6131, 0.3077], ["O", 0.6423, 0.92, 0.51], ["O", 0.9801, 0.9879, 0.6651], ["O", 0.5635, 0.6473, 0.0968], ["Al", 0.931, 0.4028, 0.6535], ["O", 0.1931, 0.6919, 0.968], ["O", 0.3429, 0.8468, 0.4672], ["Y", 0.5154, 0.8457, 0.3845], ["Y", 0.6902, 0.3203, 0.4974], ["O", 0.9525, 0.7514, 0.7886]]}, "structure_after_r2scan": {"lattice_angstrom": [[11.894, -0.044, -0.018], [-0.044, 10.864, -0.069], [-0.018, -0.069, 11.578]], "sites_fractional": [["Al", 0.7269, 0.8271, 0.6082], ["O", 0.594, 0.3587, 0.8301], ["O", 0.9489, 0.4729, 0.7858], ["Al", 0.9234, 0.9088, 0.7739], ["Y", 0.2882, 0.0573, 0.4077], ["O", 0.8951, 0.1005, 0.4407], ["O", 0.5426, 0.0348, 0.7747], ["Y", 0.0176, 0.2419, 0.43], ["O", 0.6586, 0.7096, 0.6799], ["O", 0.3978, 0.8185, 0.9365], ["O", 0.3256, 0.5765, 0.1024], ["O", 0.652, 0.2106, 0.3177], ["O", 0.8369, 0.7649, 0.5232], ["O", 0.1316, 0.0915, 0.5059], ["Y", 0.9147, 0.1182, 0.0202], ["Al", 0.6962, 0.9399, 0.1129], ["Y", 0.7438, 0.6235, 0.1347], ["O", 0.7247, 0.4607, 0.0216], ["Al", 0.6117, 0.5636, 0.3539], ["Y", 0.7325, 0.0381, 0.3789], ["O", 0.9084, 0.3121, 0.0785], ["Al", 0.9459, 0.4917, 0.3844], ["Y", 0.2505, 0.8423, 0.6293], ["Y", 0.5778, 0.8128, 0.826], ["O", 0.7783, 0.3845, 0.6552], ["O", 0.5396, 0.6143, 0.8519], ["O", 0.2002, 0.0418, 0.0274], ["Y", 0.4805, 0.173, 0.2327], ["N", 0.3026, 0.3017, 0.0971], ["O", 0.2596, 0.5156, 0.4225], ["O", 0.4673, 0.5585, 0.3208], ["O", 0.6659, 0.7136, 0.3442], ["Y", 0.2197, 0.7321, 0.3583], ["Al", 0.8138, 0.7371, 0.3721], ["O", 0.3273, 0.0379, 0.2142], ["Y", 0.8342, 0.1289, 0.672], ["O", 0.1197, 0.6737, 0.2058], ["N", 0.0014, 0.4901, 0.5364], ["O", 0.182, 0.646, 0.7342], ["Y", 0.4209, 0.4274, 0.4734], ["Al", 0.4383, 0.6311, 0.1893], ["O", 0.3624, 0.4503, 0.8955], ["Al", 0.2727, 0.4367, 0.0147], ["Y", 0.6196, 0.1332, 0.9286], ["Y", 0.9797, 0.6804, 0.607], ["Y", 0.5965, 0.5183, 0.6913], ["O", 0.8671, 0.8819, 0.3292], ["Y", 0.7954, 0.3758, 0.8664], ["N", 0.1122, 0.7688, 0.5125], ["O", 0.5901, 0.9526, 0.2225], ["Y", 0.524, 0.0851, 0.5882], ["Y", 0.231, 0.3519, 0.2682], ["Al", 0.1599, 0.0351, 0.1926], ["O", 0.4295, 0.0864, 0.9968], ["Y", 0.0116, 0.9403, 0.4564], ["O", 0.4001, 0.5128, 0.6583], ["O", 0.6132, 0.93, 0.9872], ["O", 0.9844, 0.2521, 0.638], ["O", 0.0208, 0.9964, 0.135], ["O", 0.6024, 0.4998, 0.4928], ["O", 0.684, 0.4683, 0.263], ["O", 0.7585, 0.0885, 0.1128], ["O", 0.1873, 0.9429, 0.7961], ["O", 0.2824, 0.1858, 0.8492], ["N", 0.7997, 0.1767, 0.8643], ["O", 0.4109, 0.8057, 0.718], ["O", 0.4784, 0.0497, 0.4059], ["O", 0.3289, 0.0518, 0.6327], ["O", 0.2332, 0.319, 0.6367], ["Y", 0.4368, 0.9098, 0.0948], ["O", 0.1465, 0.173, 0.2855], ["Y", 0.9965, 0.4825, 0.1343], ["Y", 0.9683, 0.8051, 0.1702], ["Y", 0.1897, 0.5035, 0.594], ["O", 0.3901, 0.7751, 0.2334], ["O", 0.923, 0.6342, 0.0409], ["Y", 0.5408, 0.456, 0.9882], ["Y", 0.3544, 0.6468, 0.8232], ["O", 0.9839, 0.9692, 0.9023], ["O", 0.0562, 0.4132, 0.3042], ["O", 0.7793, 0.9245, 0.7227], ["O", 0.8604, 0.3549, 0.3901], ["O", 0.1467, 0.9211, 0.3101], ["O", 0.5012, 0.2886, 0.5932], ["O", 0.3715, 0.2712, 0.3588], ["Al", 0.1255, 0.931, 0.9367], ["Y", 0.3848, 0.3202, 0.7442], ["O", 0.6984, 0.144, 0.5477], ["O", 0.5767, 0.2685, 0.081], ["Y", 0.3676, 0.9925, 0.8244], ["N", 0.1377, 0.5114, 0.0074], ["Y", 0.737, 0.3052, 0.1695], ["O", 0.7875, 0.8188, 0.1154], ["Y", 0.0317, 0.623, 0.8832], ["Al", 0.1913, 0.6544, 0.0782], ["Y", 0.1484, 0.1363, 0.6874], ["Al", 0.299, 0.1675, 0.0037], ["N", 0.8917, 0.6178, 0.2944], ["O", 0.6405, 0.9085, 0.5112], ["O", 0.9834, 0.9946, 0.6607], ["O", 0.5575, 0.6289, 0.105], ["Al", 0.9292, 0.4027, 0.6486], ["O", 0.1421, 0.7788, 0.9919], ["O", 0.3395, 0.8515, 0.4599], ["Y", 0.5068, 0.8519, 0.3792], ["Y", 0.7023, 0.3269, 0.4738], ["O", 0.9464, 0.7537, 0.7754]]}, "run_times": ["r²SCAN and HSE06 on the channel's crystal in our DFT code (8 atoms): 8 s on 16 vCPUs (Intel Xeon).", "melt, quench and vibrations of the glass with PET-MAD, 6 runs (107 atoms): 1,390 to 1,645 s each on 4 vCPUs (AMD EPYC).", "r²SCAN relaxation of the glass in our DFT code, 6 runs (107 atoms): 167 to 929 s each on 16 vCPUs (Intel Xeon).", "levels of the glass in our DFT code, once with HSE06 and twice with dielectric-dependent PBE0, 6 runs (107 atoms): 273 to 462 s each on 16 vCPUs (Intel Xeon).", "melt and quench of the insulator on the channel with PET-MAD, 10 runs (279 atoms): 945 to 4,989 s each on 16 vCPUs (AMD EPYC).", "r²SCAN relaxation of the stack in our DFT code, 10 runs (375 atoms): 290 to 683 s each on 16 vCPUs (Intel Xeon)."]}